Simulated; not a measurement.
{"formula": "La6Si2ON", "space_group": "Fm-3m", "property": "electric field gradients and quadrupole couplings", "method": {"name": "r²SCAN", "program": "dft", "known_error": "In our tests on 74 crystals, 83 quadrupole couplings of various elements lay typically 10% from the measured ones, and within 25% four times in five, though small ones can be far off."}, "notes": ["The gradients are for atoms at rest. Vzz is the tensor's principal value of largest size. A coupling is the size of eQVzz/h, for the isotope's tabulated quadrupole moment Q (Stone, IAEA, INDC(NDS)-0833, 2021)."], "structure": {"cell": {"a": 9.969}, "sites": [["La", "24e", 0.2516, 0, 0], ["Si", "8c", 0.25, 0.25, 0.25], ["O", "4a", 0, 0, 0], ["N", "4b", 0.5, 0.5, 0.5]], "relaxed_in": "r²SCAN", "starting_structure": "a calculated one from the Alexandria database"}, "values": {"sites": {"La": {"Vzz_1e21_V_per_m2": -22.7, "asymmetry": 0.0, "Vzz_axis": "along ⟨100⟩ (along its bonds to N and O)", "isotope": "139La", "quadrupole_coupling_size_MHz": 113, "highest_NQR_line_MHz": 24.2}, "Si": {"Vzz_1e21_V_per_m2": 0.0}, "O": {"Vzz_1e21_V_per_m2": 0.0}, "N": {"Vzz_1e21_V_per_m2": 0.0}}}, "ground_state": {"method": "r²SCAN", "program": "dft", "energy_above_hull_meV_per_atom": 85, "magnetic_order": "none"}, "notes_on_the_results": {"notes": ["Among the atoms of La, Vzz lies along 3 different directions."]}, "run_times": {"this_property": ["r²SCAN single point with electric field gradients (10 atoms, 12×12×12 k-mesh): 11 s on 16 vCPUs (Intel Xeon).", "r²SCAN single point with electric field gradients (10 atoms, 9×9×9 k-mesh): 15 s on 4 vCPUs (Intel Xeon).", "Together these used 3.9 vCPU-minutes."]}}